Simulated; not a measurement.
{"formula": "Y3RhPt2ZnIn2", "space_group": "Amm2", "property": "Bader charges", "method": {"name": "r²SCAN, with Bader's analysis of the density", "program": "our DFT code", "known_error": "In our tests on over 100 crystals, our DFT code's and VASP's mean charges of an element differed by 0.01 e in the median, and by about 0.3 e at most, in perchlorates, where our DFT code's match a calculation with all the electrons."}, "notes": ["A Bader charge is not an oxidation state: in a salt it's usually smaller, and in an alloy it also counts how the atoms share the space.", "Our own script averages the atoms' charges, and gives any maximum of the density on a bond between two like atoms of a non-metal or metalloid to those atoms.", "Electrons between the atoms, as in an electride, count as an atom's unless the density has a maximum there.", "The values leave out spin–orbit coupling."], "structure": {"cell": {"a": 3.829, "b": 12.943, "c": 7.55}, "sites": [["Y", "2a", 0, 0, 0], ["Y", "4d", 0, 0.198, 0.3696], ["Rh", "2a", 0, 0, 0.5499], ["Pt", "4e", 0.5, 0.1675, 0.0756], ["Zn", "2b", 0.5, 0, 0.3173], ["In", "4e", 0.5, 0.122, 0.7034]], "relaxed_in": "r²SCAN", "starting_structure": "a calculated one from the Open Quantum Materials Database"}, "values": {"mean_charges_e": {"Y": 1.73, "Rh": -1.3, "Pt": -1.88, "Zn": -0.12, "In": -0.01}, "mean_basin_volumes_Å3": {"Y": 15.2, "Rh": 22.7, "Pt": 28.9, "Zn": 16.9, "In": 22.0}}, "ground_state": {"method": "r²SCAN", "program": "our DFT code", "energy_above_hull_meV_per_atom": 12, "magnetic_order": "none"}, "run_times": {"this_property": ["Our DFT code, r²SCAN single point with Bader charges (9 atoms, 480 k-points): 57 s on 4 vCPUs (AMD EPYC)."]}}